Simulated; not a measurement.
{"formula": "As2Te3", "space_group": "R-3m", "property": "core-level binding energy in X-ray photoemission", "of": {"line": "Te 3d5/2"}, "method": {"name": "HSE06 without the valence electrons' spin–orbit coupling, with a core electron taken out of one atom in a supercell of 45 atoms, and the valence electrons relaxed (ΔSCF)", "program": "dft", "known_error": "In our tests without moments, this calculation in HSE06 put 15 measured lines of elements past Ti too low by 0.4 to 2.8 eV, so only differences between one element's crystals should be set against measurements."}, "notes": ["The hole leaves the supercell charged. The DFT code adds 0.04 eV for its periodic images, with the electrons' permittivity of 30.8 to 58.6 that it gives in r²SCAN.", "Counted from the valence band's top, an energy tells as much of that top as of the atom's charge, and a spectrum that is counted from the Fermi level would lie higher.", "If the valence band's top is mainly of the p states of Te, spin–orbit coupling would raise it, and the energy with it, by tenths of an eV.", "The sites of Te are numbered as the structure lists them, and a value without a site is the mean over its atoms.", "The energies are the calculation's own, with no measured line to set their scale. In the supercell, the DFT code's search for a lower state of the electrons was off. Satellites, vibrations and surfaces are left out.", "The remaining notes are on the crystal's structure and ground state.", "A real form can lie above another if it is made at high pressure or temperature. DFT can also misrank two forms, as r²SCAN puts rutile above anatase, and hcp Co above bcc."], "caution": "The crystal's structure or ground state is in some doubt; see the notes after the results.", "structure": {"cell": {"a": 4.048, "c": 29.965}, "sites": [["As", "6c", 0, 0, 0.3949], ["Te", "3a", 0, 0, 0], ["Te", "6c", 0, 0, 0.2188]], "relaxed_in": "r²SCAN+rVV10", "starting_structure": "a calculated one from the Materials Project"}, "values": {"binding_energy_from_the_valence_band_top_eV": 569.29, "binding_energy_from_the_valence_band_top_by_site_eV": {"Te1": 569.17, "Te2": 569.35}, "counted_from": "the valence band's top"}, "ground_state": {"method": "r²SCAN+rVV10", "program": "dft", "energy_above_hull_meV_per_atom": 17, "magnetic_order": "none"}, "notes_on_the_results": {"notes": ["The same calculation in plain r²SCAN gives a mean of 572.13 eV. Part of that difference is the core's own, and alike in all of the element's crystals.", "The energies include +0.14 eV, by which a finer search of the k-points moves their zero in the ground state's own functional.", "The remaining notes are on the crystal's structure and ground state.", "The crystal lies 17 meV per atom above another structure of this formula, a measured one (COD 9017478) in space group C2/m, whose strongest bonds, judged by their lengths, form chains.", "In r²SCAN+rVV10, a gap as narrow as this crystal's is often half the real one, or less."]}, "run_times": {"this_property": ["HSE06 single point (5 atoms, 54 k-points): 15 s on 16 vCPUs (AMD EPYC).", "r²SCAN DFPT permittivity and Born charges with their ground state (5 atoms, 338 k-points, 800-point k-mesh for the density and further k-points of its own for the field's response): 1.8 min on 16 vCPUs (AMD EPYC).", "pydefect, image-charge correction: 1 s on 4 vCPUs (Intel Xeon).", "HSE06 ΔSCF core-level binding energy from a ground state and a spin-polarised core-hole run, 2 runs (45 atoms, 6 k-points): 18 to 34 min each on 32 vCPUs.", "r²SCAN+rVV10 single point (5 atoms, 54 k-points): 6 s on 4 vCPUs (AMD EPYC).", "r²SCAN single point (5 atoms, 54 k-points): 6 s on 4 vCPUs (AMD EPYC).", "r²SCAN ΔSCF core-level binding energy from a ground state and a spin-polarised core-hole run, 2 runs (45 atoms, 6 k-points): 86 s to 2.1 min each on 16 vCPUs (AMD EPYC).", "Together these used 29 vCPU-hours."]}}